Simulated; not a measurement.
{"material": "amorphous CaO on monolayer WSe₂", "family": "amorphous insulators on monolayer channels", "design": {"channel": "WSe2", "host": "Ca", "guest": null, "share": 0.5, "nitrogen": 0}, "what": "one periodic stack of partly crystallised CaO and monolayer WSe₂, with two interfaces", "formula": "Ca66W12H8O70Se24", "method": "A stack is periodic, with one perfect trigonal prismatic sheet of 12 formula units between the two faces of a film of the insulator. The film was melted and quenched alone by the learned potential PET-MAD, with every mass set to 25 u, and four hydrogens on each face, which extra anions balance (two H₂O in an oxide). Restraints kept it within 21 Å, the anions apart, and each hydrogen on an anion near its face. That potential, with D3's dispersion, laid the sheet on the film and set the stack's height. Then r²SCAN+rVV10 relaxed its atoms for up to about eight steps at Γ, and r²SCAN at one other k-point lined up the sheet and the film's middle by the potentials at their atoms. The insulator's edges are medians over 6 cells of the glass alone, which PET-MAD quenched and r²SCAN relaxed. They are from PBE0 with 1/ε∞ of exact exchange, in one snapshot of PET-MAD's zero-point and 300 K vibrations. The sheet is cut from the 2H crystal, as r²SCAN+rVV10 relaxes that. Its edges are the free sheet's in HSE06, each moved as spin–orbit coupling moves r²SCAN's. The code is our DFT code, but for the crystal, the spin–orbit shifts and the glass's ε∞, which are VASP's.", "check_against_measurements": {"summary": "This method failed its check, against 20 barriers for holes by photoemission on MoS₂ and WS₂ of one or more layers. A change of insulator was 1.31 eV off (root mean square), where 0.5 was allowed and predicting no change gives 1.28. The values were 1.0 eV off, and the worst, one each of TiO₂ and ZnO, 2.5 eV. Three changes of channel on silica were 0.95 eV off, against 0.57. Six conduction edges by internal photoemission were from 0.4 eV too low to 1.4 eV too high. These figures are from before hydrogen was tethered to the anions in the melt. The channel's gap, which the barrier for electrons subtracts, is unchecked, as are the density, the permittivity and the bonds.", "properties": {}}, "caveats": ["The barriers rest on the dipoles of the film's faces, which the potential and the assumed amount of hydrogen set, and the standard errors leave that out. The potential feels no long-range field, and nothing keeps a film unpolarised. So a stack's barriers are for the film's middle, between faces whose own can differ by 2 eV. An insulator that is grown on a sheet may meet it quite differently, and its screening of the sheet's gap isn't included.", "A stack has a gap if r²SCAN gives it over 0.3 eV at its one k-point. The others are averaged in, and the mean is unsound if they are the majority.", "By our own rule, a cell is partly crystallised if its cations' strongest Bragg peak is over half a perfect crystal's. Glassy ones have 0.15 to 0.4 of it, and some lie between.", "The hybrid's gaps of these glasses can miss those of real films by about 2 eV either way. Silica's is 9.9 eV against a measured 8.9 (Afanas'ev and Stesmans, 2000).", "The quick quench leaves defects in some films, such as molecules of water, or silicon with under four anions."], "caution": "Some of these results are doubtful; see the notes after them.", "this_stack": {"electron_barrier_ev": 2.451, "hole_barrier_ev": 0.554, "r2scan_gap_at_one_k_point_ev": 0.712}, "mean_of_all_stacks": {"electron_barrier_ev": 2.471, "hole_barrier_ev": 0.534, "percent_with_a_gap": 81.25}, "partly_crystallised": true, "strongest_bragg_peak_of_the_cations": 0.952, "closest_pair_across_without_hydrogen": {"atoms": "Se–O", "angstrom": 2.81}, "hydrogens_on_no_anion": 0, "oxygens_with_two_or_more_hydrogens": 0, "quench_ps": 15.3, "structure_from_learned_potential": {"lattice_angstrom": [[11.424, 0.0, 0.0], [-5.712, 9.894, 0.0], [0.0, 0.0, 25.631]], "sites_fractional": [["W", 0.1938, 0.6809, 0.0561], ["Se", 0.8598, 0.346, 0.9922], ["Se", 0.8604, 0.3495, 0.1227], ["W", 0.3608, 0.0141, 0.0572], ["Se", 0.0262, 0.6801, 0.9915], ["Se", 0.0261, 0.6793, 0.1202], ["W", 0.1935, 0.1803, 0.0574], ["Se", 0.8603, 0.849, 0.9916], ["Se", 0.8567, 0.8441, 0.1197], ["W", 0.3595, 0.514, 0.0566], ["Se", 0.0276, 0.1809, 0.9928], ["Se", 0.0275, 0.1809, 0.1229], ["W", 0.5268, 0.8494, 0.0569], ["Se", 0.1922, 0.5123, 0.9915], ["Se", 0.1929, 0.5153, 0.121], ["W", 0.5273, 0.3471, 0.0571], ["Se", 0.1943, 0.0144, 0.9921], ["Se", 0.1931, 0.0131, 0.1218], ["W", 0.6926, 0.6785, 0.0555], ["Se", 0.3597, 0.3464, 0.9923], ["Se", 0.3604, 0.348, 0.1215], ["W", 0.8608, 0.0157, 0.0574], ["Se", 0.5259, 0.6818, 0.9916], ["Se", 0.5289, 0.6826, 0.1197], ["W", 0.6937, 0.1827, 0.0583], ["Se", 0.3609, 0.8484, 0.9915], ["Se", 0.3592, 0.8465, 0.1218], ["W", 0.8584, 0.5127, 0.0563], ["Se", 0.5274, 0.1803, 0.9928], ["Se", 0.5259, 0.1808, 0.1229], ["W", 0.0269, 0.8471, 0.0564], ["Se", 0.6921, 0.5117, 0.9907], ["Se", 0.6933, 0.5143, 0.1217], ["W", 0.0259, 0.3469, 0.0575], ["Se", 0.6949, 0.0174, 0.9935], ["Se", 0.6938, 0.0151, 0.1223], ["O", 0.5845, 0.0436, 0.7898], ["O", 0.2706, 0.8672, 0.8196], ["Ca", 0.5558, 0.3812, 0.5669], ["O", 0.4126, 0.0468, 0.3237], ["O", 0.007, 0.6283, 0.4466], ["Ca", 0.1363, 0.9584, 0.6969], ["O", 0.0957, 0.7052, 0.5733], ["O", 0.1685, 0.505, 0.3778], ["O", 0.3433, 0.2436, 0.5187], ["O", 0.3315, 0.3896, 0.3117], ["Ca", 0.385, 0.0704, 0.531], ["Ca", 0.3046, 0.2673, 0.7337], ["Ca", 0.8689, 0.1406, 0.4267], ["Ca", 0.7216, 0.688, 0.6055], ["Ca", 0.0728, 0.7238, 0.7879], ["Ca", 0.2232, 0.1878, 0.6036], ["O", 0.0138, 0.4734, 0.6633], ["Ca", 0.4694, 0.3013, 0.4411], ["O", 0.3855, 0.5523, 0.2218], ["Ca", 0.9702, 0.6453, 0.6609], ["O", 0.9385, 0.5536, 0.3196], ["O", 0.7486, 0.3476, 0.8276], ["Ca", 0.2288, 0.0406, 0.8245], ["O", 0.2629, 0.5907, 0.5001], ["O", 0.4336, 0.1556, 0.8671], ["O", 0.1752, 0.9345, 0.4828], ["Ca", 0.886, 0.5714, 0.5304], ["Ca", 0.38, 0.2239, 0.3148], ["Ca", 0.5459, 0.9534, 0.4583], ["O", 0.7567, 0.2432, 0.2861], ["Ca", 0.2879, 0.5637, 0.299], ["Ca", 0.5612, 0.8076, 0.6808], ["Ca", 0.4555, 0.8747, 0.3258], ["O", 0.5121, 0.9739, 0.6628], ["O", 0.5773, 0.3517, 0.3622], ["Ca", 0.8136, 0.7702, 0.7358], ["O", 0.5993, 0.7875, 0.4606], ["O", 0.8511, 0.9158, 0.2881], ["O", 0.0231, 0.7838, 0.2364], ["Ca", 0.7206, 0.1028, 0.7183], ["Ca", 0.2204, 0.606, 0.7173], ["O", 0.9278, 0.3971, 0.5369], ["Ca", 0.7167, 0.8406, 0.3789], ["Ca", 0.6376, 0.6118, 0.4746], ["O", 0.6789, 0.4382, 0.4826], ["O", 0.941, 0.1763, 0.8619], ["Ca", 0.3018, 0.8378, 0.6214], ["O", 0.9309, 0.819, 0.647], ["O", 0.2455, 0.7361, 0.2874], ["Ca", 0.4729, 0.1509, 0.6577], ["Ca", 0.0489, 0.4544, 0.4579], ["O", 0.7773, 0.9398, 0.7164], ["O", 0.0864, 0.2771, 0.4631], ["Ca", 0.1312, 0.6862, 0.3677], ["O", 0.2732, 0.4426, 0.7189], ["Ca", 0.0549, 0.3001, 0.6801], ["Ca", 0.9708, 0.2257, 0.5505], ["O", 0.2646, 0.0133, 0.6091], ["Ca", 0.8927, 0.9972, 0.6413], ["O", 0.5991, 0.631, 0.6846], ["O", 0.4288, 0.4778, 0.4306], ["Ca", 0.4698, 0.7255, 0.5503], ["O", 0.1776, 0.7807, 0.6998], ["O", 0.1751, 0.105, 0.2643], ["O", 0.6804, 0.8595, 0.5907], ["O", 0.0876, 0.4097, 0.2591], ["Ca", 0.5486, 0.5266, 0.3467], ["Ca", 0.223, 0.918, 0.2744], ["Ca", 0.3863, 0.6502, 0.422], ["O", 0.3493, 0.6686, 0.627], ["Ca", 0.3042, 0.4187, 0.5139], ["O", 0.4276, 0.8968, 0.5361], ["Ca", 0.2989, 0.9926, 0.4038], ["O", 0.5127, 0.7068, 0.3322], ["O", 0.4356, 0.3254, 0.6441], ["O", 0.3484, 0.0953, 0.7358], ["Ca", 0.9651, 0.8014, 0.4374], ["O", 0.6774, 0.6992, 0.8146], ["Ca", 0.7999, 0.9152, 0.5136], ["Ca", 0.3836, 0.9197, 0.7419], ["O", 0.1818, 0.3611, 0.5907], ["Ca", 0.2156, 0.761, 0.4944], ["O", 0.4292, 0.7433, 0.7557], ["O", 0.0904, 0.5364, 0.7882], ["O", 0.5684, 0.9081, 0.2435], ["O", 0.8481, 0.1671, 0.627], ["O", 0.5278, 0.4102, 0.7714], ["O", 0.6726, 0.5844, 0.267], ["Ca", 0.1328, 0.1073, 0.4754], ["O", 0.7646, 0.5146, 0.6104], ["Ca", 0.2157, 0.3217, 0.2364], ["Ca", 0.6246, 0.1852, 0.363], ["O", 0.6479, 0.9166, 0.8765], ["Ca", 0.0544, 0.0306, 0.3443], ["Ca", 0.7958, 0.4898, 0.3989], ["Ca", 0.9611, 0.0627, 0.7805], ["O", 0.9306, 0.2373, 0.7546], ["O", 0.345, 0.8206, 0.41], ["Ca", 0.7628, 0.0536, 0.28], ["O", 0.7569, 0.0877, 0.5013], ["Ca", 0.8051, 0.3387, 0.6234], ["Ca", 0.5928, 0.7215, 0.2467], ["O", 0.0112, 0.0507, 0.5534], ["Ca", 0.1361, 0.5317, 0.5869], ["Ca", 0.4785, 0.5778, 0.7647], ["O", 0.7609, 0.669, 0.3887], ["O", 0.9283, 0.9809, 0.4209], ["Ca", 0.6377, 0.0332, 0.5867], ["Ca", 0.0553, 0.6007, 0.2408], ["Ca", 0.9956, 0.9522, 0.2198], ["O", 0.5956, 0.206, 0.5729], ["Ca", 0.7337, 0.1516, 0.8541], ["O", 0.5098, 0.1269, 0.4474], ["Ca", 0.5439, 0.2189, 0.7883], ["O", 0.8407, 0.3165, 0.4093], ["O", 0.1774, 0.2052, 0.804], ["O", 0.515, 0.5545, 0.5546], ["Ca", 0.1056, 0.356, 0.8127], ["Ca", 0.7171, 0.2644, 0.4945], ["Ca", 0.3883, 0.4956, 0.6407], ["O", 0.8453, 0.5888, 0.7439], ["O", 0.0911, 0.8628, 0.3551], ["Ca", 0.9611, 0.3782, 0.3296], ["Ca", 0.8822, 0.4076, 0.7551], ["Ca", 0.711, 0.5178, 0.8213], ["O", 0.1039, 0.1324, 0.6789], ["Ca", 0.8827, 0.7132, 0.3064], ["Ca", 0.0531, 0.8783, 0.5678], ["Ca", 0.4516, 0.8476, 0.8354], ["O", 0.2516, 0.1631, 0.3924], ["O", 0.8456, 0.7459, 0.518], ["O", 0.0223, 0.8982, 0.7757], ["O", 0.6803, 0.2796, 0.7], ["Ca", 0.231, 0.3478, 0.3905], ["Ca", 0.6413, 0.4556, 0.6945], ["O", 0.6872, 0.0209, 0.3639], ["H", 0.7486, 0.3077, 0.2649], ["H", 0.6653, 0.5173, 0.2428], ["H", 0.3517, 0.5803, 0.1929], ["H", 0.5309, 0.9295, 0.214], ["H", 0.9696, 0.1469, 0.8919], ["H", 0.4532, 0.218, 0.8951], ["H", 0.6819, 0.7751, 0.8334], ["H", 0.6785, 0.8924, 0.9071]]}, "structure_after_r2scan": {"lattice_angstrom": [[11.424, 0.0, 0.0], [-5.712, 9.894, 0.0], [0.0, 0.0, 25.631]], "sites_fractional": [["W", 0.2588, 0.7133, 0.0397], ["Se", 0.9263, 0.3794, 0.9751], ["Se", 0.9265, 0.3809, 0.1065], ["W", 0.4265, 0.0469, 0.0403], ["Se", 0.0925, 0.7136, 0.9747], ["Se", 0.0937, 0.7121, 0.1059], ["W", 0.2604, 0.2116, 0.0417], ["Se", 0.9265, 0.8806, 0.9763], ["Se", 0.9255, 0.8782, 0.105], ["W", 0.4266, 0.5462, 0.041], ["Se", 0.0945, 0.2129, 0.9766], ["Se", 0.0946, 0.2142, 0.1072], ["W", 0.5942, 0.8801, 0.0413], ["Se", 0.2587, 0.5447, 0.9752], ["Se", 0.2583, 0.5473, 0.1045], ["W", 0.5928, 0.3787, 0.0404], ["Se", 0.2594, 0.0461, 0.9751], ["Se", 0.2607, 0.0451, 0.1067], ["W", 0.7575, 0.7114, 0.0409], ["Se", 0.4252, 0.3785, 0.9757], ["Se", 0.4275, 0.38, 0.1062], ["W", 0.9276, 0.0486, 0.0417], ["Se", 0.5924, 0.7131, 0.9756], ["Se", 0.5924, 0.7126, 0.1066], ["W", 0.7598, 0.2147, 0.0414], ["Se", 0.4284, 0.8804, 0.9752], ["Se", 0.4255, 0.8793, 0.1054], ["W", 0.9267, 0.5465, 0.0405], ["Se", 0.5929, 0.2129, 0.9746], ["Se", 0.5919, 0.2129, 0.1061], ["W", 0.0945, 0.8794, 0.0411], ["Se", 0.7594, 0.5462, 0.9752], ["Se", 0.7593, 0.5452, 0.1058], ["W", 0.0914, 0.3784, 0.0408], ["Se", 0.7618, 0.0491, 0.977], ["Se", 0.7599, 0.0475, 0.107], ["O", 0.5719, 0.0418, 0.7958], ["O", 0.266, 0.8638, 0.8304], ["Ca", 0.5352, 0.3701, 0.5728], ["O", 0.3925, 0.0351, 0.3265], ["O", 0.9878, 0.6178, 0.4494], ["Ca", 0.1216, 0.9477, 0.7009], ["O", 0.0765, 0.6949, 0.5783], ["O", 0.1504, 0.4946, 0.3795], ["O", 0.3223, 0.2322, 0.5238], ["O", 0.3129, 0.379, 0.3139], ["Ca", 0.3648, 0.0601, 0.5364], ["Ca", 0.2887, 0.2586, 0.7423], ["Ca", 0.8498, 0.1302, 0.4308], ["Ca", 0.7023, 0.6772, 0.6107], ["Ca", 0.0636, 0.7183, 0.7947], ["Ca", 0.2026, 0.177, 0.6102], ["O", 0.9946, 0.4633, 0.6694], ["Ca", 0.4501, 0.2905, 0.4457], ["O", 0.3748, 0.5438, 0.2204], ["Ca", 0.9531, 0.6368, 0.6664], ["O", 0.9216, 0.5435, 0.3209], ["O", 0.7354, 0.3416, 0.8334], ["Ca", 0.2072, 0.0279, 0.8303], ["O", 0.2424, 0.5794, 0.5045], ["O", 0.3995, 0.1822, 0.876], ["O", 0.1554, 0.9238, 0.4864], ["Ca", 0.8663, 0.5611, 0.5352], ["Ca", 0.3604, 0.2123, 0.3187], ["Ca", 0.5252, 0.9421, 0.4634], ["O", 0.7388, 0.2323, 0.2891], ["Ca", 0.2717, 0.5539, 0.3006], ["Ca", 0.5437, 0.7976, 0.6853], ["Ca", 0.4374, 0.8647, 0.3289], ["O", 0.4936, 0.9643, 0.669], ["O", 0.5567, 0.3397, 0.3657], ["Ca", 0.7962, 0.7597, 0.7407], ["O", 0.5795, 0.7764, 0.4645], ["O", 0.8286, 0.8997, 0.2879], ["O", 0.0045, 0.7714, 0.2359], ["Ca", 0.7001, 0.093, 0.7218], ["Ca", 0.2071, 0.6004, 0.7216], ["O", 0.9084, 0.3869, 0.541], ["Ca", 0.6959, 0.8289, 0.3837], ["Ca", 0.6169, 0.6004, 0.4799], ["O", 0.6591, 0.4274, 0.4865], ["O", 0.9689, 0.2372, 0.8865], ["Ca", 0.2843, 0.8286, 0.6267], ["O", 0.9132, 0.8098, 0.6521], ["O", 0.2278, 0.7253, 0.289], ["Ca", 0.4548, 0.1418, 0.6646], ["Ca", 0.0295, 0.4438, 0.4617], ["O", 0.7599, 0.9304, 0.7199], ["O", 0.0673, 0.2669, 0.4672], ["Ca", 0.113, 0.6755, 0.3709], ["O", 0.2512, 0.4304, 0.728], ["Ca", 0.0346, 0.2919, 0.6851], ["Ca", 0.9511, 0.2156, 0.5552], ["O", 0.244, 0.003, 0.6153], ["Ca", 0.8725, 0.9857, 0.6446], ["O", 0.5797, 0.6199, 0.6905], ["O", 0.4089, 0.4664, 0.4343], ["Ca", 0.4494, 0.7141, 0.5557], ["O", 0.1631, 0.7729, 0.7065], ["O", 0.1522, 0.092, 0.2643], ["O", 0.6605, 0.8491, 0.5957], ["O", 0.0705, 0.399, 0.2601], ["Ca", 0.5294, 0.5157, 0.3511], ["Ca", 0.2017, 0.9063, 0.2783], ["Ca", 0.366, 0.6392, 0.4265], ["O", 0.3294, 0.6572, 0.6332], ["Ca", 0.2836, 0.4073, 0.5193], ["O", 0.4073, 0.8859, 0.5412], ["Ca", 0.2802, 0.9822, 0.4077], ["O", 0.4933, 0.6954, 0.3347], ["O", 0.4136, 0.3135, 0.6512], ["O", 0.3291, 0.0853, 0.7443], ["Ca", 0.9453, 0.7908, 0.4413], ["O", 0.6614, 0.6895, 0.82], ["Ca", 0.7795, 0.9042, 0.5183], ["Ca", 0.3683, 0.9121, 0.7493], ["O", 0.1603, 0.3492, 0.5978], ["Ca", 0.1956, 0.7504, 0.4991], ["O", 0.4159, 0.7374, 0.7621], ["O", 0.0735, 0.5308, 0.7912], ["O", 0.5565, 0.899, 0.2436], ["O", 0.8297, 0.158, 0.6329], ["O", 0.5105, 0.4007, 0.779], ["O", 0.6532, 0.5714, 0.2704], ["Ca", 0.1132, 0.0969, 0.4797], ["O", 0.7451, 0.5046, 0.6155], ["Ca", 0.2009, 0.3129, 0.2391], ["Ca", 0.6058, 0.1743, 0.3666], ["O", 0.6784, 0.9284, 0.8686], ["Ca", 0.0342, 0.0186, 0.3471], ["Ca", 0.7763, 0.4791, 0.4033], ["Ca", 0.9563, 0.0548, 0.7732], ["O", 0.9038, 0.2235, 0.7672], ["O", 0.3256, 0.8098, 0.4126], ["Ca", 0.7453, 0.0439, 0.2836], ["O", 0.7372, 0.0771, 0.5055], ["Ca", 0.7858, 0.3298, 0.628], ["Ca", 0.5781, 0.712, 0.2516], ["O", 0.9916, 0.0406, 0.5585], ["Ca", 0.1165, 0.5217, 0.5918], ["Ca", 0.4646, 0.571, 0.7708], ["O", 0.7423, 0.6584, 0.3913], ["O", 0.909, 0.9703, 0.4233], ["Ca", 0.618, 0.0233, 0.5917], ["Ca", 0.0381, 0.5904, 0.2434], ["Ca", 0.9726, 0.9365, 0.2209], ["O", 0.5755, 0.1953, 0.5779], ["Ca", 0.7633, 0.1623, 0.8459], ["O", 0.4899, 0.1157, 0.451], ["Ca", 0.5251, 0.2097, 0.7996], ["O", 0.8225, 0.3061, 0.4119], ["O", 0.152, 0.1918, 0.8133], ["O", 0.4941, 0.5429, 0.56], ["Ca", 0.1012, 0.3612, 0.8147], ["Ca", 0.6968, 0.2535, 0.4993], ["Ca", 0.3689, 0.4846, 0.6471], ["O", 0.8277, 0.5802, 0.7494], ["O", 0.0713, 0.8512, 0.3564], ["Ca", 0.9439, 0.3692, 0.3325], ["Ca", 0.8656, 0.4032, 0.7586], ["Ca", 0.6992, 0.5127, 0.8268], ["O", 0.0796, 0.1206, 0.6893], ["Ca", 0.8634, 0.7014, 0.3089], ["Ca", 0.0337, 0.8677, 0.5722], ["Ca", 0.4605, 0.8512, 0.8397], ["O", 0.2305, 0.1511, 0.3947], ["O", 0.8261, 0.7355, 0.5219], ["O", 0.0085, 0.8871, 0.7802], ["O", 0.664, 0.2713, 0.705], ["Ca", 0.2122, 0.3374, 0.3942], ["Ca", 0.6223, 0.4448, 0.701], ["O", 0.6676, 0.009, 0.3663], ["H", 0.7336, 0.3008, 0.2692], ["H", 0.6417, 0.4942, 0.2513], ["H", 0.3438, 0.5744, 0.1913], ["H", 0.5108, 0.9175, 0.2162], ["H", 0.0124, 0.1837, 0.8814], ["H", 0.3947, 0.2644, 0.8768], ["H", 0.6737, 0.7741, 0.8341], ["H", 0.7279, 0.9061, 0.893]]}, "definitions": "The barrier for holes is the channel's valence edge less the insulator's, and that for electrons is the insulator's conduction edge less the channel's. By our own rule, the glass's valence edge passes over one filled level for every 20 anions, which in oxides usually puts it 0.2 to 0.7 eV under the highest, and with nitrogen can put it further. Its conduction edge passes over up to as many empty levels that are spread over fewer than ten atoms.", "notes_on_the_results": {"caveats": ["Half or more of this design's stacks partly crystallised, so its mean barriers aren't those of a wholly amorphous insulator."]}, "run_times": ["r²SCAN and HSE06 on the channel in our DFT code, 2 runs (3 to 12 atoms): 24 to 45 s each on 16 vCPUs (AMD EPYC, Intel Xeon).", "melt, quench and vibrations of the glass with PET-MAD, 6 runs (112 atoms): 1,870 to 2,284 s each on 4 vCPUs (AMD EPYC).", "r²SCAN relaxation of the glass in our DFT code, 6 runs (112 atoms): 133 to 741 s each on 16 vCPUs (AMD EPYC).", "levels of the glass in our DFT code, once with HSE06 and twice with dielectric-dependent PBE0, 6 runs (112 atoms): 326 to 710 s each on 16 vCPUs (AMD EPYC, Intel Xeon).", "melt and quench of the film with PET-MAD, 16 runs (144 atoms): 1,936 to 2,620 s each on 4 vCPUs (AMD EPYC).", "relaxation of the sheet on the film with PET-MAD and D3, 16 runs (180 atoms): 167 to 619 s each on 4 vCPUs (AMD EPYC, Intel Xeon).", "r²SCAN+rVV10 relaxation of the stack in our DFT code, 16 runs (180 atoms): 101 to 288 s each on 16 vCPUs (AMD EPYC, Intel Xeon)."]}